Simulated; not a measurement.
{"formula": "NpSnCl5", "space_group": "P2_1/m", "property": "effective masses", "method": {"name": "r²SCAN+rVV10 without spin–orbit coupling or phonons, as the bare bands' conductivity masses, averaged over each edge's carriers at 300 K", "program": "The DFT code and BoltzTraP2 26.3.1"}, "notes": ["A carrier's mass is the harmonic mean over directions.", "The distance to the next band is the least at one k-point, among the states within 0.1 eV of the edge.", "The masses are averaged over magnetic domains.", "The moments are held in their order, which a real crystal may have lost at 300 K. Another order, even of nearly the same energy, can halve or double a heavy mass.", "Values are capped at 50 mₑ. A heavier mass is only rough, and the interpolation's noise can make it far too light.", "In reality an actinide's 5f bands are much changed by spin–orbit coupling and by correlation, which are left out, so the figures for any edge that is made of them are only a rough guide.", "The remaining notes are on the crystal's structure and ground state.", "A partly filled 5f shell has several states in r²SCAN, and a calculation can end in one that is up to 0.1 eV per atom above the lowest, with another gap and another ranking of the magnetic orders.", "The ground state's moments on neptunium are the spins alone, without the orbital moments that spin–orbit coupling brings. The real moments on neptunium, and their order, may be quite different, or they may vanish.", "r²SCAN puts the filled 5f levels of neptunium too high and the empty ones too low, so the real gap may be much wider than r²SCAN's, as it was by 1.5 to 2 eV in our tests of three dioxides.", "With spin–orbit coupling a gap in r²SCAN+rVV10 is usually too narrow, so it needn't be nearer the real one than the gap without.", "r²SCAN+rVV10 can choose the wrong magnetic order, or give one to a crystal that really has none."], "caution": "Some of these results are doubtful; see the notes after them.", "structure": {"cell": {"a": 7.155, "b": 4.271, "c": 12.705, "beta": 88.49}, "sites": [["Np", "2e", 0.0757, 0.25, 0.155], ["Sn", "2e", 0.5738, 0.25, 0.64], ["Cl", "2e", 0.1383, 0.25, 0.7752], ["Cl", "2e", 0.1465, 0.25, 0.3727], ["Cl", "2e", 0.4473, 0.25, 0.1704], ["Cl", "2e", 0.6557, 0.25, 0.4328], ["Cl", "2e", 0.817, 0.25, 0.9827]], "relaxed_in": "r²SCAN+rVV10", "starting_structure": "a calculated one from the Alexandria database"}, "values": {"electron_mass_mₑ": 1.9, "electron_masses_by_direction_mₑ": {"along b": 0.98, "along a": 1.8, "normal to the ab plane": "over 50"}, "electron_mass_within_layers_mₑ": 1.7, "electron_density_of_states_mass_mₑ": 2.2, "effective_density_of_conduction_states_at_300_K_per_cm3": 8.4e+19, "distance_to_the_next_conduction_band_of_its_spin_eV": 0.05, "hole_mass_mₑ": "over 50", "hole_masses_by_direction_mₑ": {"along b": "over 50", "at 24° from a": "over 50", "at 5° from [10−1]": "over 50"}, "hole_mass_within_layers_mₑ": "over 50", "hole_density_of_states_mass_mₑ": 19, "effective_density_of_valence_states_at_300_K_per_cm3": 2.1e+21, "distance_to_the_next_valence_band_of_its_spin_eV": 0.1}, "ground_state": {"method": "r²SCAN+rVV10", "program": "dft", "energy_above_hull_meV_per_atom": 86, "magnetic_order": "antiferromagnetic"}, "notes_on_the_results": {"notes": ["Electrons: 0.98 mₑ along b, 1.80 along a and 90 normal to the ab plane, with a harmonic mean of 1.89. Within the layers the mass runs from 0.98 mₑ along b to 6.52 along [101], with a harmonic mean of 1.71. Their density-of-states mass, with all bands and valleys, is 2.23 mₑ. At the edge's own wavevector, the next band of its spin lies 0.14 eV higher. Among the states within 0.1 eV of the edge, that vertical distance falls to about 0.05 eV.", "Holes: 290 mₑ along b, 340 at 24° from a and 570 at 5° from [10−1], with a harmonic mean of 370. Within the layers the mass runs from 290 mₑ along b to 390 along [101], with a harmonic mean of 340. Their density-of-states mass, with all bands and valleys, is 19.3 mₑ. At the edge's own wavevector, the next band of its spin lies 0.11 eV lower. Among the states within 0.1 eV of the edge, that vertical distance falls to about 0.10 eV.", "The gap of these bands, 1.80 eV, is well under HSE06's, 3.01, so their edges may be other states than the real ones, or have other shapes.", "The magnetic cell is twice as large as the crystal's primitive cell. That folds the bands, so the next band can be the same one, brought from another wavevector."], "on_the_method": {"known_error": "We have no test on magnets or on bands as narrow as its holes', whose masses depend strongly on the functional, and whose real carriers often hop as small polarons."}}, "run_times": {"this_property": ["r²SCAN+rVV10 single point with band energies, 6 runs (28 atoms, 48 k-points, spin-polarised): from 2.9 min (bands at 1 k-point) to 17 min (bands at 179 k-points) on 16 vCPUs (Intel Xeon), summing to 58 min.", "BoltzTraP2, band interpolation and Boltzmann transport (28 atoms, 32 bands, 401 irreducible k-points): 14 s on 4 vCPUs (AMD EPYC).", "Together these used 16 vCPU-hours."]}}